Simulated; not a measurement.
{"film": "amorphous In–Zn oxide (In:Zn = 2:1)", "defect": "one H in an oxygen vacancy", "method": "Plane-wave PAW DFT in VASP 6.6.1, with the potentials In_d, Ga_d_GW, Zn, O and H, at 450 eV, in a periodic amorphous cell of about 72 metal atoms, made self-consistent at the one k-point (¼, ¼, ¼). Each run begins with a rough one in PBEsol, which in a charged cell gives a BRMIX warning, as it starts from neutral atoms. Every run is a single point at a structure that r²SCAN relaxed in our DFT code, in a cell that a learned potential had quenched. A defect's structure is a minimum from a search about one site. It needn't be the lowest there, nor its charge the stable one. The cell has one defect for about 100 O, and a uniform background cancels any charge. Its O are matched to the perfect film's by the least movement, which also names any vacant site, and a distance from the defect is from the nearest of that site and its H. r²SCAN and LAK are meta-GGAs, and HSE06 is a screened hybrid. A quadrupole coupling, as NMR sees it, is C_Q = eQV_zz/h, where V_zz is the largest principal value in size of the electric field gradient at the nucleus, with the atoms at rest and no spin. η is that tensor's asymmetry, from 0 to 1, and near 1 the sign of C_Q means little. Q is 2.85783 for ²H, −25.58 for ¹⁷O, 772 for ¹¹⁵In, 107 for ⁷¹Ga and 122 for ⁶⁷Zn, in mb (Pyykkö, Mol. Phys. 116, 1328, 2018), the last good to 8%. The cores are frozen, so their polarisation is left out. The atoms described are any H, any hydroxyl's O, the nearest metal to any H on metal and, where electrons are trapped, the nearby metal or pair of metals whose spheres gain most s electrons in r²SCAN. Beside an H, those must also match the metals that hold the electrons in our DFT code. If that leaves no O or no metal, the most changed one is added, which is that within 4 Å whose 1s level the defect moves most, up or down. In, Ga and Zn count as bonded to O within 2.65, 2.35 and 2.5 Å, and to H within 2.45, 2.2 and 2.25, and H to O within 1.3.", "film's_making": "The film is modelled by 8 cubic, periodic and stoichiometric cells of 168 atoms, with no surface and no hydrogen of their own. A learned potential cooled each from a melt, at 30 K/ps from 1,900 to 700 K, at no pressure. Most compositions were cooled more slowly, but those like this one then tend to crystallise. r²SCAN relaxed the cells to zero pressure, though a cube keeps a shear stress of about 1 GPa, and aged them: it put a vacancy (neutral, and +2) or a proton at each O, or a hydride beside each metal atom, relaxed, undid that and relaxed again, and kept any form that was over 0.04 eV lower with no O–O or metal–metal bond. A wider search can still find lower ones. A sputtered or ALD film isn't made so, and its structure may differ.", "known_errors": "Against PySCF's r²SCAN with all electrons in 11 small molecules, the gradients at In, Ga and Zn were on average 10 to 12% too small with the usual potentials, and 2 to 4% with semicore ones, which free the next s and p shells. With either they were about 4% too small at O, and 3% too large at H. In four cells of amorphous InGaZnO₄, semicore potentials raised In's by 10%, Ga's by 9% and Zn's by 4%. No value here is corrected for that. In five defects' cells with the usual potentials, a cutoff of 600 eV or four k-points moved an element's in r²SCAN by under 1% on average. No larger cell was tried, and no second code has repeated a film.", "lab_check": "Against seven measured couplings of Zn, Ga and O in crystalline oxides and hydroxides, r²SCAN's median miss was 20%, which misses our bar of 15%, LAK's 20% and HSE06's 18%. r²SCAN's were 20 to 26% too small at three Ga, 43% at the one Zn, and up to 17% too large at three O. With semicore potentials, which we tried afterwards, its median miss was 18%. We found none at In or H, or in a film.", "series": "Quadrupole couplings: single H atoms in oxygen vacancies in amorphous In–Zn oxide (In:Zn = 2:1)", "cell": {"name": "cell 5, site 141", "atoms_with_no_defect": "In48 Zn24 O96", "side_Å": 12.98, "film's_density_g/cm³": 6.48}, "charge": "+1", "hydrogen_is": "H on metal", "metals_about_the_vacant_site_in_the_perfect_film": "In2Zn2", "atoms_within_4_Å_of_the_defect_or_described_below,_by_their_numbers_in_this_cell,_xyz_in_Å": "the vacant site: -0.23 -0.10 0.47; H 167: 0.00 0.00 0.00; Zn 67: -1.25 0.38 -0.96; Zn 54: 1.03 -1.23 -0.63; In 13: -1.13 -1.48 1.81; O 141: 1.12 -1.99 1.24; O 78: -0.05 -0.31 3.15; O 144: -1.93 1.99 0.09; O 153: 2.43 -0.12 -1.37; O 84: -1.97 -1.43 -1.38; O 105: -3.00 -0.78 1.14; In 45: 1.29 1.32 2.59; O 145: 0.73 2.81 1.27; O 119: 2.79 0.25 1.51; O 95: 0.59 -3.07 -1.27; O 163: -1.96 1.39 -2.45; O 134: -1.27 -3.40 0.85; In 30: -3.53 1.26 1.28; O 136: -2.26 1.89 2.86; O 114: -0.10 -0.23 -3.72; In 9: 3.54 1.25 -0.17; In 42: -1.29 3.40 1.55", "about_this_form": ["The film doesn't go back once this defect is undone, so its changes include a lasting rearrangement."], "nuclei": [{"nucleus": "²H of atom 167", "is": "an H on metal", "neighbours_(and_how_many_O_each_metal_has)": "Zn at 1.62 Å (3 O), Zn at 1.72 Å (3 O); nearest O at 2.60 and 2.77 Å", "C_Q_MHz": {"r²SCAN": 0.054, "LAK": 0.056, "HSE06": 0.055}, "η": {"r²SCAN": 0.58, "LAK": 0.58, "HSE06": 0.59}}, {"nucleus": "¹⁷O of atom 119", "is": "the most changed O within 4 Å", "neighbours_(and_how_many_O_each_metal_has)": "In at 2.10 Å (5 O), In at 2.14 Å (5 O), In at 2.19 Å (5 O), In at 2.21 Å (6 O)", "from_the_defect_Å": 3.18, "in_the_perfect_film": "In at 2.07 Å (5 O), In at 2.08 Å (6 O), In at 2.08 Å (5 O)", "moved_from_there_Å": 0.4, "in_the_perfect_film_in_r²SCAN": {"C_Q_MHz": 3.49, "η": 0.45}, "C_Q_MHz": {"r²SCAN": 3.14, "LAK": 3.0, "HSE06": 3.23}, "η": {"r²SCAN": 0.52, "LAK": 0.54, "HSE06": 0.51}}, {"nucleus": "⁶⁷Zn of atom 67", "is": "the nearest metal to an H on metal", "neighbours": "O at 1.93, 1.99 and 2.04 Å; H at 1.62 Å; nearest metal Zn at 2.81 Å", "from_the_defect_Å": 1.62, "in_the_perfect_film": "O at 1.89, 1.93, 2.01 and 2.04 Å; nearest metal Zn at 3.07 Å", "moved_from_there_Å": 0.14, "in_the_perfect_film_in_r²SCAN": {"C_Q_MHz": 43.8, "η": 0.53}, "C_Q_MHz": {"r²SCAN": 34.9, "LAK": 35.6, "HSE06": 35.5}, "η": {"r²SCAN": 0.48, "LAK": 0.48, "HSE06": 0.52}}], "other_atoms_within_4_Å": {"columns": "the atom (and its neighbours), its distance from the defect in Å, C_Q in MHz in the perfect film in r²SCAN, the same here in r²SCAN, LAK and HSE06, and η here in r²SCAN", "rows": ["Zn 54 (3 O and 1 H, was 4 O) 1.72 20.3 20.5 21.1 20.8 0.88", "In 13 (5 O) 2.12 156 -204 -203 -215 0.81", "O 141 (In3Zn, was In2Zn2) 2.44 1.91 -2.46 -2.41 -2.61 0.61", "O 78 (In3Zn) 2.69 0.90 -1.64 -1.45 -1.82 0.21", "O 144 (In3Zn) 2.72 3.51 2.93 2.75 3.06 0.13", "O 153 (In3Zn) 2.80 2.65 -2.82 -2.66 2.92 0.99", "O 84 (In2Zn2) 2.80 2.62 2.31 2.24 2.38 0.97", "O 105 (In3) 2.93 2.99 4.14 3.84 4.39 0.73", "In 45 (5 O) 2.97 -212 191 189 200 0.43", "O 145 (In2Zn) 3.16 5.04 4.51 4.15 4.75 0.17", "O 95 (In3Zn) 3.37 1.81 1.91 1.76 2.01 0.93", "O 163 (In3Zn) 3.43 0.85 1.02 1.07 1.02 0.55", "O 134 (In4) 3.48 -1.82 1.65 1.52 1.77 0.74", "In 30 (5 O) 3.67 143 164 163 172 0.14", "O 136 (In4) 3.71 2.57 3.16 2.92 3.41 0.34", "O 114 (In3Zn) 3.73 2.71 -2.65 2.52 -2.81 1.00", "In 9 (5 O) 3.76 124 127 125 133 0.72", "In 42 (5 O, was 6 O) 3.81 -200 -201 -199 -211 0.47"]}, "run_times": ["r²SCAN ground state, with core levels and field gradients, in VASP, 2 runs (168 atoms): 705 to 785 s each on 16 vCPUs (AMD EPYC).", "LAK ground state, with core levels and field gradients, in VASP (168 atoms): 603 s on 16 vCPUs (Intel Xeon).", "HSE06 ground state, with core levels and field gradients, in VASP (168 atoms): 2,853 s on 16 vCPUs (Intel Xeon)."]}